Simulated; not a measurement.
{"title": "First ligand exchange, on hydroxylated bixbyite In₂O₃(111), with 3.4 bridging OH per nm²: SiH(NMe₂)₃ binds at O–H and loses NMe₂ as HNMe₂", "sort": "first ligand exchange", "process": "Steps of this sort occur in a precursor's half-cycle of atomic layer deposition. These molecules and this surface are one of many combinations that were calculated for comparison, and need not be a working process.", "equation": "O–H* + SiH(NMe₂)₃ → O–SiH(NMe₂)₂* + HNMe₂", "notation": "A star marks what is bound to the surface. NMe₂ is dimethylamido.", "surface": "hydroxylated bixbyite In₂O₃(111), with 3.4 bridging OH per nm²", "molecules": ["SiH(NMe₂)₃, tris(dimethylamino)silane (3DMAS)", "HNMe₂, dimethylamine"], "series": [{"series": "on several surfaces: SiH(NMe₂)₃ binds at X–H and loses NMe₂ as HNMe₂", "what_changes": "the surface", "here": "hydroxylated bixbyite In₂O₃(111), with 3.4 bridging OH per nm²"}, {"series": "on hydroxylated bixbyite In₂O₃(111), with 3.4 bridging OH per nm²: a precursor of Si binds at O–H and loses NMe₂ as HNMe₂", "what_changes": "the rest of the precursor", "here": "SiH(NMe₂)₃"}], "method": {"slab": "The slab was cut from the bulk crystal, with 3 trilayers, of which the lowest is held. Water was split on it, at places that were sought with the learned potential PET-MAD and ranked in r²SCAN+rVV10. Its back has the same ending, which is held too. The cell has r²SCAN+rVV10's own lattice constants. For this record DFT relaxed all but the 49 held atoms of the slab's 138 (In₄₈H₁₂O₇₈), in a periodic cell of 14.32 by 14.32 Å at 120° (1.78 nm²) that is 30 Å high.", "dft": "Plane-wave PAW DFT in our DFT code, with a cutoff of 540 eV (around which the plane waves fade out), the Γ point alone, Gaussian smearing of 0.01 eV and a dipole correction. Each gas is one molecule in a box, at the same cutoff. Structures were converged on r²SCAN+rVV10's own forces, to 0.03 eV/Å unless a doubt says otherwise, by our optimiser, in which a learned potential only chooses the next point. Each energy is then a single point with a search for lower electronic states, magnetic ones included. The values in HSE06-D3(BJ), rev-vdW-DF2 and RPBE are such single points on r²SCAN+rVV10's structures, and not those methods' own minima or saddles. RPBE has no dispersion term, so can put a state that dispersion binds, as it does a large adsorbed molecule, far too high.", "search": "Paths were searched with the potential PET-MAD (PET-MAD-S 1.6, learned from r²SCAN without spin), with D3(BJ) added. From 18 choices of reacting atoms it relaxed 224 poses with the bonds half made, tried to climb from 32 of them to saddles, and drove the bonds from 20 other starts, and found 30 paths, repeats included. The choices were of these sorts: at an OH bonded to two In, with that group's own hydrogen; at an OH bonded to three In, with that group's own hydrogen; at an OH bonded to three In, with the proton of a neighbour, an OH bonded to three In; at an OH bonded to three In, with the proton of a neighbour, an OH bonded to two In; at an OH bonded to two In, with the proton of a neighbour, an OH bonded to three In; at an O atom bonded to three In, with the proton of a neighbour, an OH bonded to two In. A second learned potential made 183 further searches for saddles and relaxed 200 poses of the adsorbed gas. The path that is given began as the second potential's proposal. 8 of the lowest paths were then tried in DFT. The record gives one that runs downhill from the gas if there is one, and otherwise the lowest, preferring those without side reactions. Each saddle has a negative curvature in DFT, and was followed down on both sides. A lower path, or another reaction altogether, may exist. Any barrier between the gas and the path's start wasn't searched for in DFT.", "zero_point_terms": "They are harmonic, from the vibrations of 17 atoms at and around the reacting bonds, with all the others held. Each is for r²SCAN+rVV10's own states, and needn't suit a method whose value is between others. None is given for a value whose free molecule isn't wholly among those atoms.", "warnings": "The optimiser's points go through the program's interface for dynamics, which can warn of a trajectory's energy whenever the search jumps to an unrelated structure. A real change of electronic state at a given structure shows against its single point, and is then listed as a doubt."}, "known_errors": ["This sort of step missed our check against measurements. Against 4 measured apparent activation energies, of silanes with silica's OH and of water with Al–CH₃, with zero-point terms added, r²SCAN+rVV10 was off by 0.27 eV on average (31% of their mean size), and too low in 2. On the same structures the error was 0.26 eV (30%) in HSE06-D3(BJ), 0.28 eV (33%) in rev-vdW-DF2, 0.48 eV (56%) in RPBE. Of 5 differences over 0.3 eV between those cases, r²SCAN+rVV10 had the right sign in 3, and was off by 0.45 eV (55%) on average. One reference was measured in supercritical CO₂, and one is our slope through two measured rates. No barrier of a metal precursor, or on a nitride, was checked. As a rough test of energies, one molecule's ligand exchanges in r²SCAN+rVV10 released this share of a whole cycle's measured heat, which includes the film's condensation: 72% for Al₂O₃.", "In 97 random steps of this kind, searched with one potential, a second search with twice the tries found a path more than 0.1 eV lower, or one with no barrier, in 16, where barriers averaged 0.9 eV. Three slower ones hadn't ended, and neither search can find a mechanism that wasn't among its routes.", "On our structures, mostly of non-metals, VASP's single points repeated 133 of r²SCAN+rVV10's barriers to 0.008 eV on average (1% of their mean size), and 159 reaction energies to 0.012 eV (1%). A finer k-mesh moved such values by under 0.01 eV on average (under 1%), and by 0.17 eV at most.", "Energies are electronic ones, extrapolated to no smearing, with no zero-point, thermal or entropy terms and no spin–orbit coupling. They hold for this slab and coverage, and the slab's size wasn't varied for this case."], "doubts": ["Some of these results are doubtful; see the notes after them."], "reacting_bonds": {"site_and_mechanism": "at an OH bonded to two In, with that group's own hydrogen", "bonds_to_form": ["H138–N142", "Si139–O130"], "bonds_to_break": ["O130–H138"], "bonds_free_to_break_or_stay": ["Si139–N142"]}, "outcome": "Two saddles were found on the path.", "values": [{"quantity": "barrier", "definition": "The energy of saddle 1 less that of the adsorbed complex. It's the path's largest rise from a minimum to a later saddle. The path itself starts 0.44 eV above the latter, and no barrier between those two was calculated.", "eV": {"r²SCAN+rVV10": 0.57, "HSE06-D3(BJ)": 0.52, "rev-vdW-DF2": 0.81, "RPBE": 1.48}, "agreement": "The slab's 3 methods with dispersion span 0.29 eV, or 51% of r²SCAN+rVV10's value.", "zero_point_term_to_add_eV": {"r²SCAN+rVV10": 0.02}}, {"quantity": "saddle's energy from the gas", "definition": "The energy of saddle 1 less that of the reactants apart. It's negative where the saddle lies below the gas's level.", "eV": {"r²SCAN+rVV10": -0.66, "HSE06-D3(BJ)": -0.74, "rev-vdW-DF2": -0.25, "RPBE": 1.84}, "agreement": "The slab's 3 methods with dispersion agree on the sign, and span 0.49 eV, or 74% of r²SCAN+rVV10's value. RPBE, without dispersion, has the opposite sign to r²SCAN+rVV10."}, {"quantity": "reverse barrier", "definition": "The energy of saddle 1 less that of the path's end. It's the largest such rise on the way back from the path's end.", "eV": {"r²SCAN+rVV10": 1.38, "HSE06-D3(BJ)": 1.39, "rev-vdW-DF2": 1.38, "RPBE": 1.94}, "agreement": "The slab's 3 methods with dispersion span 0.01 eV, or 1% of r²SCAN+rVV10's value.", "zero_point_term_to_add_eV": {"r²SCAN+rVV10": -0.01}}, {"quantity": "largest rise", "definition": "Each method's own largest rise from one state to a later one, between the reactants and the products, among the states that it calculated. In r²SCAN+rVV10 it's from the adsorbed complex to saddle 1.", "eV": {"r²SCAN+rVV10": 0.57, "HSE06-D3(BJ)": 0.52, "rev-vdW-DF2": 0.81, "RPBE": 1.84}, "agreement": "The slab's 3 methods with dispersion span 0.29 eV, or 51% of r²SCAN+rVV10's value.", "zero_point_term_to_add_eV": {"r²SCAN+rVV10": 0.02}}, {"quantity": "adsorption energy", "definition": "The energy of the adsorbed complex less that of the reactants apart. It's negative where the gas binds, before it reacts. Places near the reacting sites were searched, and DFT also began from the lowest pose of a separate search over the whole face.", "eV": {"r²SCAN+rVV10": -1.22, "HSE06-D3(BJ)": -1.26, "rev-vdW-DF2": -1.06, "RPBE": 0.36}, "agreement": "The slab's 3 methods with dispersion agree on the sign, and span 0.20 eV, or 16% of r²SCAN+rVV10's value. RPBE, without dispersion, has the opposite sign to r²SCAN+rVV10."}, {"quantity": "reaction energy", "definition": "The energy of the products apart less that of the reactants apart. It's negative where the step releases energy. The surface after was relaxed from this path's end, and may not be in its lowest form.", "eV": {"r²SCAN+rVV10": -1.56, "HSE06-D3(BJ)": -1.63, "rev-vdW-DF2": -1.21, "RPBE": -0.29}, "agreement": "The slab's 3 methods with dispersion agree on the sign, and span 0.42 eV, or 27% of r²SCAN+rVV10's value. RPBE, without dispersion, has the same sign as r²SCAN+rVV10."}, {"quantity": "reaction energy to the lowest product found", "definition": "The same equation's energy, to the lowest product of a separate search over sites and conformers, which a learned potential proposed and DFT relaxed. No path to that product was calculated. This case's series take this value. Its route or site, before it relaxed: at an OH bonded to two In, with the proton of a neighbour, an OH bonded to three In. In it O128 is bonded to H138, In108, In115 and In105; O130 is bonded to Si139, In115 and In109; H138 is bonded to O128; Si139 is bonded to H140, O130, N160 and N151.", "eV": {"r²SCAN+rVV10": -1.7, "HSE06-D3(BJ)": -1.76, "rev-vdW-DF2": -1.41, "RPBE": -0.45}, "agreement": "The slab's 3 methods with dispersion agree on the sign, and span 0.35 eV, or 21% of r²SCAN+rVV10's value. RPBE, without dispersion, has the same sign as r²SCAN+rVV10."}, {"quantity": "reaction energy before anything leaves", "definition": "The energy of the path's end less that of the reactants apart.", "eV": {"r²SCAN+rVV10": -2.04, "HSE06-D3(BJ)": -2.13, "rev-vdW-DF2": -1.63, "RPBE": -0.09}, "agreement": "The slab's 3 methods with dispersion agree on the sign, and span 0.50 eV, or 25% of r²SCAN+rVV10's value. RPBE, without dispersion, has the same sign as r²SCAN+rVV10."}, {"quantity": "desorption energy of what leaves", "definition": "The energy of the products apart less that of the path's end. It includes the surface's relaxation afterwards, and no barrier to it was searched for.", "eV": {"r²SCAN+rVV10": 0.48, "HSE06-D3(BJ)": 0.49, "rev-vdW-DF2": 0.42, "RPBE": -0.19}, "agreement": "The slab's 3 methods with dispersion agree on the sign, and span 0.07 eV, or 15% of r²SCAN+rVV10's value. RPBE, without dispersion, has the opposite sign to r²SCAN+rVV10.", "zero_point_term_to_add_eV": {"r²SCAN+rVV10": -0.03}}], "rate_constants": {"about": "log₁₀ of rates in s⁻¹ over one saddle at one site, by harmonic transition-state theory. Each takes its method's energies, and r²SCAN+rVV10's quantum vibrations of the atoms that the zero-point terms cover, with those under 50 cm⁻¹ raised to that. The spread is that of the methods with dispersion. It isn't the whole error, since tunnelling, other paths, anharmonic motion and the other atoms' entropy are left out. None is given where a barrier is too low for the theory, or from a molecule that the method binds by under 3kT. They haven't been checked against measurements, and aren't rates of growth or etching.", "tables": [{"of": "From the adsorbed complex over saddle 1. The molecule can desorb instead, so this doesn't rank gases by how readily they react.", "rates": [{"celsius": 100, "log10_per_second": {"r²SCAN+rVV10": 4.1, "HSE06-D3(BJ)": 4.8, "rev-vdW-DF2": 0.9, "RPBE": null}, "spread_in_decades": 3.9}, {"celsius": 200, "log10_per_second": {"r²SCAN+rVV10": 5.8, "HSE06-D3(BJ)": 6.3, "rev-vdW-DF2": 3.2, "RPBE": null}, "spread_in_decades": 3.1}, {"celsius": 300, "log10_per_second": {"r²SCAN+rVV10": 6.9, "HSE06-D3(BJ)": 7.3, "rev-vdW-DF2": 4.7, "RPBE": null}, "spread_in_decades": 2.6}, {"celsius": 400, "log10_per_second": {"r²SCAN+rVV10": 7.6, "HSE06-D3(BJ)": 8.0, "rev-vdW-DF2": 5.8, "RPBE": null}, "spread_in_decades": 2.2}]}, {"of": "Backwards from the path's end over saddle 1. The molecule can desorb instead, so this doesn't rank gases by how readily they react.", "rates": [{"celsius": 100, "log10_per_second": {"r²SCAN+rVV10": -7.2, "HSE06-D3(BJ)": -7.3, "rev-vdW-DF2": -7.1, "RPBE": null}, "spread_in_decades": 0.2}, {"celsius": 200, "log10_per_second": {"r²SCAN+rVV10": -3.3, "HSE06-D3(BJ)": -3.4, "rev-vdW-DF2": -3.2, "RPBE": null}, "spread_in_decades": 0.2}, {"celsius": 300, "log10_per_second": {"r²SCAN+rVV10": -0.7, "HSE06-D3(BJ)": -0.8, "rev-vdW-DF2": -0.7, "RPBE": null}, "spread_in_decades": 0.1}, {"celsius": 400, "log10_per_second": {"r²SCAN+rVV10": 1.1, "HSE06-D3(BJ)": 1.0, "rev-vdW-DF2": 1.1, "RPBE": null}, "spread_in_decades": 0.1}]}]}, "states": {"about": "All of these are r²SCAN+rVV10's, unless a key names another method. An atom's number is its place in the cell, and a bonded neighbour is any atom within about 1.3 times the sum of the covalent radii, which at a saddle can be a mere contact. Energies count from the surface before the step, with any arriving gas far away. An imaginary wavenumber is from DFT's curvature along a direction that the optimiser's model gave, so its size is a lower limit. Stiff vibrations are the harmonic ones above 1300 cm⁻¹, of the atoms around the reacting bonds alone. A slab's gap and edges are those of the whole thin slab at its k-points, surface states and underside included, so they aren't the material's own. Where a molecule has no bound empty level, its LUMO is a state of its box. The dipole is the whole cell's, and is positive where its positive end is on top.", "in_order": [{"state": "the surface before the step", "is": "a minimum", "lengths_Å": {"O130–H138": 0.96}, "stiff_vibrations_per_cm": [3832], "bonded_neighbours_Å": {"O130": "H138 0.96, In115 2.25, In109 2.29", "H138": "O130 0.96"}, "bader_charges_e": {"O130": -1.25, "H138": 0.55}, "gap_eV": {"r²SCAN+rVV10": 1.77, "HSE06-D3(BJ)": 2.74}, "band_edges_from_the_vacuum_eV": {"r²SCAN+rVV10": {"highest_filled": -5.77, "lowest_empty": -4.0}, "HSE06-D3(BJ)": {"highest_filled": -6.43, "lowest_empty": -3.69}}, "dipole_e_Å": 0.02}, {"state": "the arriving gas", "is": "a molecule of SiC₆H₁₉N₃", "lengths_Å": {"Si139–N142": 1.71}, "bonded_neighbours_Å": {"Si139": "H140 1.49, N142 1.71, N160 1.72, N151 1.72", "N142": "C143 1.45, C141 1.45, Si139 1.71"}, "bader_charges_e": {"Si139": 3.12, "N142": -1.54}, "homo_lumo_gap_eV": {"r²SCAN+rVV10": 4.7, "HSE06-D3(BJ)": 5.07}}, {"state": "the adsorbed complex", "is": "a minimum off the path, the lowest that was found with the gas whole, which may lie at another site", "energy_eV": -1.22, "lengths_Å": {"Si139–N142": 1.73, "N142–H134": 1.92, "N160–H133": 1.93}, "bonded_neighbours_Å": {"H133": "O127 0.98", "H134": "O128 0.98", "Si139": "H140 1.50, N151 1.73, N142 1.73, N160 1.74", "N142": "C143 1.47, C141 1.47, Si139 1.73", "N160": "C159 1.46, C161 1.47, Si139 1.74"}, "bader_charges_e": {"H133": 0.59, "H134": 0.59, "Si139": 3.1, "N142": -1.52, "N160": -1.52, "sum over the atoms from the gas": 0.09}, "gap_eV": {"r²SCAN+rVV10": 1.78, "HSE06-D3(BJ)": 2.75}, "dipole_e_Å": 0.45}, {"state": "the path's start", "is": "a minimum", "energy_eV": -0.79, "lengths_Å": {"H138–N142": 3.85, "Si139–O130": 2.95, "O130–H138": 0.96, "Si139–N142": 1.7}, "bonded_neighbours_Å": {"O130": "H138 0.96, In115 2.09", "H138": "O130 0.96", "Si139": "H140 1.49, N160 1.70, N142 1.70, N151 1.80", "N142": "C141 1.46, C143 1.46, Si139 1.70"}, "bader_charges_e": {"O130": -1.23, "H138": 0.56, "Si139": 3.11, "N142": -1.56, "sum over the atoms from the gas": 0.08}, "gap_eV": {"r²SCAN+rVV10": 1.27, "HSE06-D3(BJ)": 2.17}, "dipole_e_Å": 0.1, "other_bonds_since_the_reactants": "In104–N151 formed, and In109–O130 and In115–O128 parted"}, {"state": "saddle 1", "is": "a saddle", "energy_eV": -0.66, "lengths_Å": {"H138–N142": 3.41, "Si139–O130": 2.26, "O130–H138": 0.96, "Si139–N142": 1.72}, "angles_deg": {"O130–H138–N142": 39, "Si139–N142–H138": 60, "H138–O130–Si139": 127, "N142–Si139–O130": 85}, "imaginary_wavenumber_per_cm": 120, "bonded_neighbours_Å": {"O130": "H138 0.96, In115 2.13, Si139 2.26", "H138": "O130 0.96", "Si139": "H140 1.50, N160 1.71, N142 1.72, N151 1.88, O130 2.26", "N142": "C141 1.45, C143 1.45, Si139 1.72"}, "bader_charges_e": {"O130": -1.27, "H138": 0.56, "Si139": 3.09, "N142": -1.54}, "gap_eV": {"r²SCAN+rVV10": 1.06, "HSE06-D3(BJ)": 1.98}, "dipole_e_Å": 0.1, "other_bonds_since_the_reactants": "In104–N151 formed, and In109–O130 parted"}, {"state": "intermediate 1", "is": "a minimum", "energy_eV": -1.1, "lengths_Å": {"H138–N142": 2.34, "Si139–O130": 1.75, "O130–H138": 0.97, "Si139–N142": 1.79}, "other_bonds_since_the_reactants": "In104–N151 and In109–H140 formed, and In109–O130 parted"}, {"state": "saddle 2", "is": "a saddle", "energy_eV": -0.74, "lengths_Å": {"H138–N142": 1.39, "Si139–O130": 1.69, "O130–H138": 1.14, "Si139–N142": 1.98}, "angles_deg": {"O130–H138–N142": 132, "Si139–N142–H138": 66, "H138–O130–Si139": 82, "N142–Si139–O130": 78}, "imaginary_wavenumber_per_cm": 946, "bonded_neighbours_Å": {"O130": "H138 1.14, Si139 1.69, In115 2.17", "H138": "O130 1.14", "Si139": "H140 1.62, O130 1.69, N160 1.73, N151 1.83, N142 1.98", "N142": "C141 1.46, C143 1.46, Si139 1.98"}, "bader_charges_e": {"O130": -1.46, "H138": 0.56, "Si139": 3.14, "N142": -1.36}, "gap_eV": {"r²SCAN+rVV10": 1.14, "HSE06-D3(BJ)": 2.03}, "dipole_e_Å": 0.25, "other_bonds_since_the_reactants": "In104–N151 and In109–H140 formed, and In109–O130 parted"}, {"state": "the path's end", "is": "a minimum", "energy_eV": -2.04, "lengths_Å": {"H138–N142": 1.02, "Si139–O130": 1.58, "O130–H138": 2.2, "Si139–N142": 3.95}, "bonded_neighbours_Å": {"O130": "Si139 1.58, In115 2.12", "H138": "N142 1.02", "Si139": "H140 1.52, O130 1.58, N160 1.70, N151 1.78", "N142": "H138 1.02, C141 1.44, C143 1.45"}, "bader_charges_e": {"O130": -1.56, "H138": 0.4, "Si139": 3.14, "N142": -1.1}, "gap_eV": {"r²SCAN+rVV10": 1.38, "HSE06-D3(BJ)": 2.32}, "dipole_e_Å": 0.1, "other_bonds_since_the_reactants": "In104–N151 and In109–H140 formed, and In109–O130 parted"}, {"state": "the surface after the step", "is": "a minimum", "lengths_Å": {"Si139–O130": 1.57}, "stiff_vibrations_per_cm": [1994], "bonded_neighbours_Å": {"O130": "Si139 1.57, In115 2.11", "Si139": "H140 1.52, O130 1.57, N160 1.71, N151 1.79"}, "bader_charges_e": {"O130": -1.56, "Si139": 3.14}, "gap_eV": {"r²SCAN+rVV10": 1.45, "HSE06-D3(BJ)": 2.36}, "band_edges_from_the_vacuum_eV": {"r²SCAN+rVV10": {"highest_filled": -5.24, "lowest_empty": -3.79}, "HSE06-D3(BJ)": {"highest_filled": -5.88, "lowest_empty": -3.52}}, "dipole_e_Å": 0.17, "other_bonds_since_the_reactants": "In104–N151 and In109–H140 formed, and In109–O130 parted"}, {"state": "the leaving gas", "is": "a molecule of C₂H₇N", "lengths_Å": {"H138–N142": 1.01}, "bonded_neighbours_Å": {"H138": "N142 1.01", "N142": "H138 1.01, C141 1.45, C143 1.45"}, "bader_charges_e": {"H138": 0.34, "N142": -1.03}, "homo_lumo_gap_eV": {"r²SCAN+rVV10": 5.15, "HSE06-D3(BJ)": 5.61}}]}, "structures": {"about": "Positions in Å of the reacting groups and the atoms that hold them, with the vacuum along +z. The slab is periodic in its plane, so two bonded atoms may be printed a cell apart. The minima and saddles are r²SCAN+rVV10's.", "the path's start": "In104 2.05 9.09 14.11; In109 -0.07 12.49 14.18; In115 3.76 12.67 14.39; O130 3.93 12.56 16.48; H138 4.01 13.49 16.71; Si139 2.10 10.33 17.12; H140 2.26 11.00 15.80; C141 3.88 10.86 19.11; N142 3.44 9.93 18.08; C143 4.52 9.01 17.74; H144 4.14 10.31 20.03; H145 3.09 11.58 19.35; H146 4.76 11.43 18.78; H147 4.31 8.47 16.82; H148 4.69 8.30 18.55; H149 5.45 9.56 17.57; C150 1.66 7.54 17.14; N151 1.29 8.83 16.55; C152 -0.18 8.95 16.61; H153 1.41 7.50 18.21; H154 2.72 7.36 17.02; H155 1.12 6.73 16.63; H156 -0.65 8.18 15.98; H157 -0.51 9.94 16.29; H158 -0.55 8.79 17.63; C159 0.59 12.63 17.49; N160 1.03 11.34 17.98; C161 0.43 10.94 19.23; H162 1.21 12.94 16.65; H163 0.71 13.40 18.26; H164 -0.47 12.63 17.18; H165 -0.67 10.87 19.15; H166 0.81 9.97 19.55; H167 0.66 11.67 20.03", "saddle 1": "In104 2.05 9.09 14.13; In109 -0.03 12.48 14.18; In115 3.80 12.63 14.44; O130 3.54 12.43 16.55; H138 3.44 13.33 16.90; Si139 2.26 10.64 17.03; H140 1.91 11.17 15.67; C141 4.18 10.97 18.93; N142 3.63 10.08 17.92; C143 4.60 9.04 17.60; H144 4.41 10.39 19.84; H145 3.47 11.76 19.18; H146 5.11 11.45 18.59; H147 4.34 8.51 16.69; H148 4.69 8.32 18.42; H149 5.60 9.48 17.44; C150 1.75 7.75 17.15; N151 1.45 9.03 16.49; C152 -0.01 9.22 16.59; H153 1.56 7.81 18.23; H154 2.79 7.47 16.99; H155 1.12 6.96 16.73; H156 -0.53 8.44 16.02; H157 -0.31 10.21 16.22; H158 -0.35 9.14 17.63; C159 0.48 12.63 17.74; N160 1.23 11.46 18.12; C161 0.86 10.93 19.41; H162 0.89 13.07 16.83; H163 0.54 13.41 18.51; H164 -0.58 12.42 17.56; H165 -0.21 10.67 19.46; H166 1.44 10.03 19.63; H167 1.05 11.66 20.21", "saddle 2": "In104 2.06 9.12 14.09; In109 0.02 12.43 14.29; In115 3.80 12.62 14.43; O130 3.00 12.02 16.37; H138 3.58 11.69 17.29; Si139 1.80 11.06 17.05; H140 0.81 11.64 15.90; C141 3.35 11.10 19.65; N142 3.34 10.71 18.25; C143 4.39 9.73 18.00; H144 3.06 10.26 20.31; H145 2.66 11.92 19.82; H146 4.36 11.41 19.95; H147 4.42 9.45 16.94; H148 4.26 8.81 18.58; H149 5.37 10.14 18.28; C150 1.95 8.18 17.14; N151 1.39 9.37 16.47; C152 -0.09 9.22 16.54; H153 1.82 8.23 18.23; H154 2.99 8.05 16.89; H155 1.42 7.29 16.77; H156 -0.41 8.40 15.88; H157 -0.60 10.15 16.26; H158 -0.40 8.96 17.55; C159 -0.13 12.80 18.03; N160 0.74 11.67 18.28; C161 0.30 10.86 19.39; H162 0.26 13.45 17.25; H163 -0.24 13.40 18.94; H164 -1.14 12.49 17.71; H165 -0.75 10.55 19.26; H166 0.90 9.96 19.49; H167 0.36 11.41 20.34", "the path's end": "In104 2.08 9.14 14.08; In109 -0.04 12.48 14.23; In115 3.78 12.58 14.46; O130 3.07 11.75 16.28; H138 4.54 11.21 17.82; Si139 1.71 11.21 16.88; H140 0.51 11.85 16.20; C141 6.13 12.34 18.49; N142 5.35 11.13 18.43; C143 6.13 9.92 18.23; H144 6.74 12.34 19.40; H145 5.48 13.21 18.52; H146 6.83 12.46 17.63; H147 5.46 9.07 18.10; H148 6.75 9.74 19.11; H149 6.80 9.95 17.35; C150 2.31 8.57 17.27; N151 1.43 9.49 16.52; C152 0.03 9.03 16.61; H153 2.05 8.56 18.34; H154 3.34 8.87 17.14; H155 2.20 7.56 16.87; H156 -0.14 8.19 15.92; H157 -0.66 9.84 16.37; H158 -0.21 8.66 17.61; C159 2.28 12.73 19.08; N160 1.66 11.53 18.55; C161 0.73 10.93 19.49; H162 2.90 13.19 18.31; H163 2.92 12.49 19.94; H164 1.53 13.46 19.40; H165 -0.08 11.62 19.76; H166 0.27 10.04 19.07; H167 1.24 10.64 20.41"}, "notes_on_the_results": {"doubts": ["The path's start lies 0.44 eV above the adsorbed complex. No path up to it was converged, so a higher saddle may lie there. Or a much easier way may start from that complex."]}, "run_times": ["search for the step's paths with the learned potential PET-MAD and D3(BJ) (167 atoms): 9,504 s on 16 vCPUs (AMD EPYC).", "first guesses at the step's saddles with the learned potential PET-MAD and D3(BJ) (167 atoms): 808 s on 16 vCPUs (AMD EPYC).", "searches for saddles and their ends with a learned potential, and not DFT, 3 runs (167 atoms): 37 to 687 s each on one shared H100.", "turning groups about their bonds, with no energies: 4 s on 4 vCPUs (AMD EPYC).", "relaxations with a learned potential, and not DFT, 2 runs (157 to 167 atoms): 37 to 80 s each on one shared H100.", "checks of the proposed structures with the learned potential PET-MAD and D3(BJ), 2 runs (167 atoms): 73 to 948 s each on 8 vCPUs (AMD EPYC, Intel Xeon).", "r²SCAN+rVV10 relaxation in our DFT code, with the learned potential PET-MAD choosing the steps, 12 runs (138 to 167 atoms): 40 to 253 s each on 16 vCPUs (AMD EPYC, AMD EPYC 9755, Intel Xeon).", "r²SCAN+rVV10 single point in our DFT code, with a search for lower electronic states, 17 runs (138 to 167 atoms): 114 to 1,106 s each on 16 vCPUs (AMD EPYC, AMD EPYC 9755, Intel Xeon).", "r²SCAN+rVV10 relaxation of a molecule in our DFT code, with the learned potential PET-MAD choosing the steps, 3 runs (10 to 29 atoms): 24 to 43 s each on 8 vCPUs (AMD EPYC).", "r²SCAN+rVV10 single point of a molecule in our DFT code, with a search for lower electronic states, 3 runs (10 to 29 atoms): 23 to 45 s each on 8 vCPUs (AMD EPYC).", "r²SCAN+rVV10 search for saddles and their ends in our DFT code, with the learned potential PET-MAD choosing the steps (167 atoms): 5,501 s on 16 vCPUs (AMD EPYC).", "search for the lowest product with the learned potential PET-MAD and D3(BJ) (167 atoms): 960 s on 16 vCPUs (AMD EPYC).", "relaxations with the learned potential PET-MAD and D3(BJ) (157 atoms): 314 s on 16 vCPUs (AMD EPYC).", "rev-vdW-DF2 single point in our DFT code, with a search for lower electronic states, 2 runs (138 to 157 atoms): 73 to 139 s each on 16 vCPUs (AMD EPYC, Intel Xeon).", "RPBE single point in our DFT code, with a search for lower electronic states, 2 runs (138 to 157 atoms): 77 to 128 s each on 16 vCPUs (Intel Xeon).", "HSE06-D3(BJ) single point in our DFT code, with a search for lower electronic states (157 atoms): 22 s on one H100.", "ωB97M-V single point in our DFT code, with a search for lower electronic states (157 atoms): 44 s on one H100.", "rev-vdW-DF2 single point of a molecule in our DFT code, with a search for lower electronic states, 2 runs (10 to 29 atoms): 19 to 37 s each on 8 vCPUs (AMD EPYC).", "RPBE single point of a molecule in our DFT code, with a search for lower electronic states, 2 runs (10 to 29 atoms): 11 to 26 s each on 8 vCPUs (AMD EPYC, AMD EPYC 9755).", "HSE06-D3(BJ) single point of a molecule in our DFT code, with a search for lower electronic states (29 atoms): 10 s on one H200.", "HSE06-D3(BJ) single point of a molecule in our DFT code, with a search for lower electronic states (10 atoms): 28 s on 8 vCPUs (AMD EPYC 9755).", "HSE06-D3(BJ) single point in our DFT code, with a search for lower electronic states (138 atoms): 16 s on one H200.", "rev-vdW-DF2 single points on 6 structures in our DFT code, with a search for lower electronic states (167 atoms): 1,215 s on 16 vCPUs (AMD EPYC 9755).", "RPBE single points on 6 structures in our DFT code, with a search for lower electronic states (167 atoms): 685 s on 16 vCPUs (AMD EPYC 9755).", "HSE06-D3(BJ) single points on 6 structures in our DFT code, with a search for lower electronic states (167 atoms): 5,322 s on 16 vCPUs (AMD EPYC 9755).", "r²SCAN+rVV10 force constants by finite differences in our DFT code, 7 runs (138 to 167 atoms): 266 to 3,266 s each on 16 vCPUs (AMD EPYC, AMD EPYC 9755, Intel Xeon).", "r²SCAN+rVV10 force constants by finite differences in our DFT code, 2 runs (10 to 29 atoms): 201 to 836 s each on 8 vCPUs (AMD EPYC).", "search for paths from the adsorbed complex with the learned potential PET-MAD and D3(BJ) (167 atoms): 4,770 s on 8 vCPUs (AMD EPYC 9755)."]}